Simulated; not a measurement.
{"formula": "La5Pt6In11", "space_group": "Cmmm", "property": "electric field gradients and quadrupole couplings", "method": {"name": "r²SCAN", "program": "dft", "known_error": "These runs use's own PAW data, which differ from the ground state's."}, "notes": ["The gradients are for atoms at rest. Vzz is the tensor's principal value of largest size. A coupling is the size of eQVzz/h, for the isotope's tabulated quadrupole moment Q (Stone, IAEA, INDC(NDS)-0833, 2021). A site's number counts its element's sites in the structure's order.", "Spin–orbit coupling is left out, which can move the gradients at and beside Pt and In. In our tests it moved some heavy elements' by next to nothing, and Bi's in Bi₂Se₃ by over half."], "caution": "Some of these results are doubtful; see the notes after them.", "structure": {"cell": {"a": 15.051, "b": 15.106, "c": 4.557}, "sites": [["La", "2a", 0, 0, 0], ["La", "8q", 0.1376, 0.3276, 0.5], ["Pt", "4i", 0, 0.4006, 0], ["Pt", "8q", 0.0905, 0.1371, 0.5], ["In", "2c", 0.5, 0, 0.5], ["In", "4g", 0.3364, 0, 0], ["In", "4h", 0.2054, 0, 0.5], ["In", "4i", 0, 0.2201, 0], ["In", "8p", 0.1962, 0.1562, 0]], "relaxed_in": "r²SCAN", "starting_structure": "a guess, made by putting other elements into another crystal's structure, and relaxing or resizing it with learned potentials"}, "values": {"sites": {"La1": {"Vzz_1e21_V_per_m2": 15.0, "asymmetry": 0.85, "isotope": "139La", "quadrupole_coupling_size_MHz": 74.6, "highest_NQR_line_MHz": 14.8}, "La2": {"Vzz_1e21_V_per_m2": 3.88, "asymmetry": 0.25, "isotope": "139La", "quadrupole_coupling_size_MHz": 19.3, "highest_NQR_line_MHz": 4.12}, "Pt1": {"Vzz_1e21_V_per_m2": 12.9, "asymmetry": 0.31, "Vzz_axis": "along a"}, "Pt2": {"Vzz_1e21_V_per_m2": 26.5, "asymmetry": 0.15, "Vzz_axis": "towards a neighbouring La"}, "In1": {"Vzz_1e21_V_per_m2": 26.0, "asymmetry": 0.01, "isotope": "115In", "quadrupole_coupling_size_MHz": 485, "highest_NQR_line_MHz": 80.9}, "In2": {"Vzz_1e21_V_per_m2": -4.16, "asymmetry": 0.59, "isotope": "115In", "quadrupole_coupling_size_MHz": 77.7, "highest_NQR_line_MHz": 12.6}, "In3": {"Vzz_1e21_V_per_m2": 13.0, "asymmetry": 0.7, "isotope": "115In", "quadrupole_coupling_size_MHz": 243, "highest_NQR_line_MHz": 38.8}, "In4": {"Vzz_1e21_V_per_m2": 7.9, "asymmetry": 0.99, "isotope": "115In", "quadrupole_coupling_size_MHz": 148, "highest_NQR_line_MHz": 22.5}, "In5": {"Vzz_1e21_V_per_m2": 10.7, "asymmetry": 0.49, "isotope": "115In", "quadrupole_coupling_size_MHz": 199, "highest_NQR_line_MHz": 32.6}}}, "ground_state": {"method": "r²SCAN", "program": "dft", "energy_above_hull_meV_per_atom": 9, "magnetic_order": "none"}, "notes_on_the_results": {"notes": ["At Pt1, a coarser mesh of k-points changes the gradient by 9%.", "By Löwdin's projections in the DFT code, Pt1's d orbitals hold 9.03 electrons, and dxy + dx²−y² − (dxz + dyz)/2 − dz² is −0.05, with z along the axis of Vzz; Pt2's d orbitals hold 9.03 electrons, and dxy + dx²−y² − (dxz + dyz)/2 − dz² is −0.02, with z along the axis of Vzz. These counts move charge from anions to cations, so they compare only between sites with like neighbours, and to about 0.03 electron. A positive imbalance makes Vzz more positive, but uneven p orbitals, which aren't counted, often outweigh it.", "The gradient at Pt1 and Pt2 is what is left of large parts that cancel.", "At La1, La2, In1, In2, In3, In4 and In5, a coarser mesh of k-points may change the gradient by up to a quarter, or by 0.04 × 10²¹ V/m² where it is small.", "We haven't compared a gradient at Pt1 and Pt2 with measurement, so the known error doesn't cover it.", "Where the asymmetry is near 1, Vzz's sign and axis say little."]}, "run_times": {"this_property": ["r²SCAN single point with electric field gradients (22 atoms, 350 k-points): 3.0 min on 4 vCPUs (Intel Xeon).", "r²SCAN single point with electric field gradients on a coarser k-mesh as a check (22 atoms, 192 k-points): 2.5 min on 4 vCPUs (Intel Xeon).", "r²SCAN single point (22 atoms, 192 k-points): 36 s on 16 vCPUs (Intel Xeon).", "Together these used 32 vCPU-minutes."]}}